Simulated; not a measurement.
{"film": "densified amorphous SiO₂", "gas": "H₂O", "bond": "Si–O", "reaction": "Si–O + H₂O → Si–OH + H–O", "method": "Plane-wave PAW DFT in VASP 6.6.1, at Γ, in fixed periodic cells with one molecule and no spin. The learned potential PET-MAD, with D3(BJ), proposed paths from each bond's roomiest sides, chose the bonds that DFT repeats, and chose the optimiser's steps. r²SCAN+rVV10 converged every minimum and saddle on its own forces at 400 eV, and relaxed down both sides of each saddle. Vibrations, and the energies that an outcome or a doubt quotes, are also at those settings. The other energies are single points at those structures, at 600 eV and with harder PAW datasets for most non-metals, in r²SCAN+rVV10, r²SCAN, rev-vdW-DF2 and PBE0-D3(BJ), of which the last three may prefer other structures. The top and the products were also tried as a triplet and with opposed spins, in r²SCAN+rVV10.", "cells": "The film is modelled by 5 periodic cells, with no surface, which were chosen from 12 for a low energy and a wide gap. Each was built from chosen groups, with no dangling bond, by Wooten, Winer and Weaire's bond switching on our own rough springs, at a chosen 2.7 g/cm³, so its chemistry is assumed, and a deposited film has more defects. The learned potential PET-MAD-S 1.6 then relaxed each, with or without a brief anneal, and kept whichever of 40 or more local disturbances lowered it, and r²SCAN+rVV10 relaxed it to zero stress. This record uses 3 of them, with their atoms relaxed again in VASP.", "atoms_in_a_cell": {"Si": 40, "O": 80}, "check_against_measurements": "These reactions missed our check against the literature, which is thin, and covers only H₂O and H₂ at Si–O, Ge–O, Si–Si and Si–N. With zero-point energies, r²SCAN+rVV10's lowest energies of reaction were 0.5 to 1.6 eV under four measured enthalpies, in silica, a sodium silicate and amorphous silicon, with one sign right. That mean error of 1.1 eV, or 530% of their size, misses both our first mark of 35% and the looser 0.3 eV that replaced it. Looking afterwards, we found each measured value between our lowest and typical ones, so these quickly made cells' most strained bonds are probably weaker than those that such measurements see. Only two of three measured orders were right, as H₂ came out harder to free from silicon than from its nitride. Two barriers met their mark of 25% on average, which says little: H₂'s release from silicon was 36% too high, and SiO₂'s typical barrier for H₂O matched a value that a model only extrapolates from the growth of cracks.", "known_errors": "In 14 such reactions of small molecules, all four functionals put the top too low against CCSD(T), by 0.16 to 0.23 eV on average (12 to 18%). So their agreement doesn't bound the error, and a rate may be 10³ to 10⁴ times too high at 25 °C, though tunnelling would raise the true one. Their energies of reaction were 0.03 to 0.05 eV off (4 to 8%). At 26 bonds in films, none of them a sulphide or selenide, our second DFT code agreed in r²SCAN+rVV10 to about 0.01 eV (1 to 2%). So did a 2×2×2 mesh, but for In₂O₃ and silicon's Si–Si, where it was 0.05 to 0.08 eV higher (3 to 13%). The search can miss the molecule's lowest pose near a bond, which leaves a barrier too low. The rest is by the learned potential. In a cell twice as wide, tops moved by 0.05 eV on average (3%) and products by 0.08 eV (13%), mostly down. The choice of random bonds leaves a typical value unsure by about 0.2 eV (11% of a top, and 27% of an energy of reaction), and a lowest value depends on these cells' few most strained bonds. In eight cases of silicon's compounds with no metal, a search with twice the effort moved no lowest or median top or energy of reaction by over 0.07 eV (7% of their mean size).", "definitions": "The molecule H–Y splits across one of the film's bonds M–X, to give M–Y and X–H. Here M is Si, X is O, and Y is the molecule's O. Energies over the free gas include the strain of making room in a cell of fixed volume, which a surface would spare, and which can outweigh the bonds' own energies in a dense film or for a large molecule. The molecule reacts alone, inside the film. A second molecule, a surface, a charge or a radical can lower the barrier greatly. Other reactions, as where H goes to an atom that isn't bonded to M, weren't searched, and may be easier or end lower. These products too may lie lower once they have moved further apart. The top is the path's highest saddle, and the barrier counts from the lowest minimum found before it, which is usually the intact molecule near the bond or bound to M. Its way through the film to that minimum isn't included, and may be the slower step. The potential also proposed other forms of the molecule and of the products near the path's two ends, and the ways between those and the path weren't followed. The energy of reaction is that of the products' lowest form found. Where the film relaxed lower once the gas was taken away, energies count from that. Rates are for one bond, by harmonic transition-state theory, with no tunnelling or back reaction. Only the molecule, M, X and X's own H vibrate, none more softly than 60 cm⁻¹. A prefactor goes with the barrier as given, and so holds the zero-point term. The rate at 1 bar is the rate once there times the chance that a molecule is there, in equilibrium with an ideal gas, and free energies have each gas at 1 bar. The film needn't last at these temperatures.", "search": "The cells have 480 such bonds. The potential searched 24 at random, and 24 more whose tops or products were their cell's lowest in a quicker look at the rest. At the random ones it found a saddle at 23 and products that didn't last at 1. Those counts aren't DFT's.", "summary_eV": {"the lowest top over the free gas": {"r²SCAN+rVV10": 0.01, "r²SCAN": 0.23, "rev-vdW-DF2": 0.2, "PBE0-D3(BJ)": 0.07}, "the barrier at the bond with the lowest top": {"r²SCAN+rVV10": 0.51, "r²SCAN": 0.51, "rev-vdW-DF2": 0.49, "PBE0-D3(BJ)": 0.52}, "the lowest energy of reaction": {"r²SCAN+rVV10": -0.9, "r²SCAN": -0.69, "rev-vdW-DF2": -0.58, "PBE0-D3(BJ)": -0.86}, "a typical top over the free gas": {"r²SCAN+rVV10": 1.57, "r²SCAN": 1.81, "rev-vdW-DF2": 1.63, "PBE0-D3(BJ)": 1.71, "note": "It's over 3 bonds. M and X stay bonded at 2 of them."}, "a typical barrier": {"r²SCAN+rVV10": 1.76, "r²SCAN": 1.77, "rev-vdW-DF2": 1.67, "PBE0-D3(BJ)": 1.79, "note": "It's over 3 bonds. M and X stay bonded at 2 of them."}, "a typical energy of reaction": {"r²SCAN+rVV10": 0.83, "r²SCAN": 1.06, "rev-vdW-DF2": 0.9, "PBE0-D3(BJ)": 0.94, "note": "It's over 3 bonds. M and X stay bonded at 2 of them."}}, "methods_agree_on": {"the sign of the lowest energy of reaction": true, "the sign of a typical energy of reaction": true, "the order of the bonds' tops": true, "the order of their energies of reaction": true}, "bonds": [{"cell": 1, "atoms_M_and_X": [30, 104], "chosen_for": "a low top", "outcome": "The path has one saddle.", "over_the_free_gas_and_the_bare_film_eV": {"before the top": {"r²SCAN+rVV10": -0.5, "r²SCAN": -0.28, "rev-vdW-DF2": -0.29, "PBE0-D3(BJ)": -0.44}, "top": {"r²SCAN+rVV10": 0.27, "r²SCAN": 0.48, "rev-vdW-DF2": 0.47, "PBE0-D3(BJ)": 0.33}, "products": {"r²SCAN+rVV10": -0.78, "r²SCAN": -0.57, "rev-vdW-DF2": -0.5, "PBE0-D3(BJ)": -0.74}}, "barrier_eV": {"r²SCAN+rVV10": 0.76, "r²SCAN": 0.76, "rev-vdW-DF2": 0.76, "PBE0-D3(BJ)": 0.78}, "r²SCAN+rVV10": {"zero-point_energies_to_add_eV": {"before the top": 0.14, "top": 0.01, "products": 0.12}, "top's_imaginary_wavenumber_with_the_rest_of_the_film_held_per_cm": 954, "bare_film": {"M's_neighbours_Å": "O 1.61, O 1.62, O 1.63, O 1.65", "X's_neighbours_Å": "Si 1.62, Si 1.63", "angles_at_X_from_M_degrees": [138], "distances_Å": {"M–X": 1.62}, "Bader_charges": {"M": 3.26, "X": -1.62}, "gap_at_Γ_eV": {"r²SCAN+rVV10": 6.28, "PBE0-D3(BJ)": 8.34}}, "before the top": {"distances_Å": {"M–X": 1.7, "M–Y": 1.84, "Y–H": 0.99, "X–H": 2.43}, "Bader_charges": {"M": 3.28, "X": -1.61, "Y": -1.4, "H": 0.68}, "Y's_neighbours_Å": "H 0.99, H 0.99, Si 1.84", "gap_at_Γ_eV": {"r²SCAN+rVV10": 5.65, "PBE0-D3(BJ)": 7.72}}, "top": {"distances_Å": {"M–X": 1.92, "M–Y": 1.73, "Y–H": 1.15, "X–H": 1.28}, "Bader_charges": {"M": 3.28, "X": -1.53, "Y": -1.43, "H": 0.65}, "gap_at_Γ_eV": {"r²SCAN+rVV10": 6.0, "PBE0-D3(BJ)": 8.07}}, "products": {"distances_Å": {"M–X": 2.24, "M–Y": 1.63, "Y–H": 3.38, "X–H": 0.97}, "Bader_charges": {"M": 3.26, "X": -1.45, "Y": -1.45, "H": 0.65}, "Y's_neighbours_Å": "H 0.97, Si 1.63", "gap_at_Γ_eV": {"r²SCAN+rVV10": 5.99, "PBE0-D3(BJ)": 8.07}}, "atoms_about_M_at_the_top_Å": "Si(M) 0.00 0.00 0.00; O 1.05 1.22 -0.20; O 0.40 -1.44 -0.68; O 0.24 -0.43 1.61; O(Y) -1.61 0.49 0.40; O(X) -0.87 0.47 -1.64; H(H) -1.75 0.66 -0.73; H -2.10 0.23 1.21; Si -1.71 -0.42 -2.71; O -2.44 -1.56 -1.78; O -1.83 2.97 1.95; O -2.87 0.63 2.75; O -0.94 -1.16 -3.91; O -2.74 0.69 -3.34; O -0.58 1.70 -4.29", "rates": {"25 °C": {"log10_prefactor_per_s": 15.0, "log10_rate_once_there_per_s": 2.1, "log10_rate_at_1_bar_per_s": 0.5, "its_range_over_the_methods": [-3.1, 0.5], "free_energy_of_reaction_eV": -0.22}, "400 °C": {"log10_prefactor_per_s": 14.0, "log10_rate_once_there_per_s": 8.3, "log10_rate_at_1_bar_per_s": 2.8, "its_range_over_the_methods": [1.2, 2.8], "free_energy_of_reaction_eV": 0.39}, "900 °C": {"log10_prefactor_per_s": 13.7, "log10_rate_once_there_per_s": 10.4, "log10_rate_at_1_bar_per_s": 3.7, "its_range_over_the_methods": [2.8, 3.7], "free_energy_of_reaction_eV": 1.17}}}}, {"cell": 1, "atoms_M_and_X": [30, 107], "chosen_for": "a low top", "outcome": "The path has one saddle.", "over_the_free_gas_and_the_bare_film_eV": {"before the top": {"r²SCAN+rVV10": -0.5, "r²SCAN": -0.28, "rev-vdW-DF2": -0.29, "PBE0-D3(BJ)": -0.44}, "top": {"r²SCAN+rVV10": 0.01, "r²SCAN": 0.23, "rev-vdW-DF2": 0.2, "PBE0-D3(BJ)": 0.07}, "products": {"r²SCAN+rVV10": -0.9, "r²SCAN": -0.69, "rev-vdW-DF2": -0.58, "PBE0-D3(BJ)": -0.86}}, "barrier_eV": {"r²SCAN+rVV10": 0.51, "r²SCAN": 0.51, "rev-vdW-DF2": 0.49, "PBE0-D3(BJ)": 0.52}, "r²SCAN+rVV10": {"zero-point_energies_to_add_eV": {"before the top": 0.13, "top": 0.0, "products": 0.11}, "top's_imaginary_wavenumber_with_the_rest_of_the_film_held_per_cm": 872, "bare_film": {"M's_neighbours_Å": "O 1.61, O 1.62, O 1.63, O 1.65", "X's_neighbours_Å": "Si 1.64, Si 1.65", "angles_at_X_from_M_degrees": [123], "distances_Å": {"M–X": 1.65}, "Bader_charges": {"M": 3.26, "X": -1.62}, "gap_at_Γ_eV": {"r²SCAN+rVV10": 6.28, "PBE0-D3(BJ)": 8.34}}, "before the top": {"distances_Å": {"M–X": 1.73, "M–Y": 1.84, "Y–H": 0.99, "X–H": 2.23}, "Bader_charges": {"M": 3.28, "X": -1.62, "Y": -1.41, "H": 0.7}, "Y's_neighbours_Å": "H 0.99, H 0.99, Si 1.84", "gap_at_Γ_eV": {"r²SCAN+rVV10": 5.66, "PBE0-D3(BJ)": 7.73}}, "top": {"distances_Å": {"M–X": 1.98, "M–Y": 1.76, "Y–H": 1.17, "X–H": 1.25}, "Bader_charges": {"M": 3.27, "X": -1.55, "Y": -1.4, "H": 0.68}, "gap_at_Γ_eV": {"r²SCAN+rVV10": 5.97, "PBE0-D3(BJ)": 8.04}}, "products": {"distances_Å": {"M–X": 2.75, "M–Y": 1.62, "Y–H": 2.75, "X–H": 0.97}, "Bader_charges": {"M": 3.26, "X": -1.47, "Y": -1.47, "H": 0.66}, "Y's_neighbours_Å": "H 0.97, Si 1.62", "gap_at_Γ_eV": {"r²SCAN+rVV10": 6.12, "PBE0-D3(BJ)": 8.21}}, "atoms_about_M_at_the_top_Å": "Si(M) 0.00 0.00 0.00; O 0.98 1.28 0.07; O 0.58 -1.52 -0.19; O -0.54 0.22 -1.55; O(Y) -1.60 0.07 0.72; O(X) 0.16 -0.27 1.95; H(H) -1.06 -0.22 1.72; H -2.27 -0.50 0.31; Si -1.71 -0.44 -2.42; Si 1.43 -0.84 2.76; O -2.51 -1.47 -1.40; O 2.73 -0.69 1.78; O 0.22 2.10 3.58; O 1.27 -2.38 3.20; O -3.01 0.54 3.03; O 1.75 0.06 4.08", "rates": {"25 °C": {"log10_prefactor_per_s": 15.0, "log10_rate_once_there_per_s": 6.5, "log10_rate_at_1_bar_per_s": 4.9, "its_range_over_the_methods": [1.3, 4.9], "free_energy_of_reaction_eV": -0.35}, "400 °C": {"log10_prefactor_per_s": 14.0, "log10_rate_once_there_per_s": 10.2, "log10_rate_at_1_bar_per_s": 4.8, "its_range_over_the_methods": [3.2, 4.8], "free_energy_of_reaction_eV": 0.25}, "900 °C": {"log10_prefactor_per_s": 13.8, "log10_rate_once_there_per_s": 11.6, "log10_rate_at_1_bar_per_s": 5.0, "its_range_over_the_methods": [4.0, 5.0], "free_energy_of_reaction_eV": 1.01}}}}, {"cell": 1, "atoms_M_and_X": [34, 107], "chosen_for": "low products", "outcome": "The path has one saddle. The barrier counts from another minimum of the molecule's, which lies 0.06 eV under the path's start. The products' lowest form is 0.17 eV under the path's own end.", "over_the_free_gas_and_the_bare_film_eV": {"before the top": {"r²SCAN+rVV10": -0.08, "r²SCAN": 0.15, "rev-vdW-DF2": 0.06, "PBE0-D3(BJ)": 0.02}, "top": {"r²SCAN+rVV10": 0.84, "r²SCAN": 1.08, "rev-vdW-DF2": 0.94, "PBE0-D3(BJ)": 0.96}, "products": {"r²SCAN+rVV10": -0.9, "r²SCAN": -0.69, "rev-vdW-DF2": -0.57, "PBE0-D3(BJ)": -0.86}}, "barrier_eV": {"r²SCAN+rVV10": 0.93, "r²SCAN": 0.92, "rev-vdW-DF2": 0.88, "PBE0-D3(BJ)": 0.94}, "r²SCAN+rVV10": {"zero-point_energies_to_add_eV": {"before the top": 0.15, "top": 0.02, "products": 0.11}, "top's_imaginary_wavenumber_with_the_rest_of_the_film_held_per_cm": 565, "bare_film": {"M's_neighbours_Å": "O 1.61, O 1.62, O 1.63, O 1.64", "X's_neighbours_Å": "Si 1.64, Si 1.65", "angles_at_X_from_M_degrees": [123], "distances_Å": {"M–X": 1.64}, "Bader_charges": {"M": 3.26, "X": -1.62}, "gap_at_Γ_eV": {"r²SCAN+rVV10": 6.28, "PBE0-D3(BJ)": 8.34}}, "before the top": {"distances_Å": {"M–X": 1.67, "M–Y": 1.87, "Y–H": 0.99, "X–H": 3.16}, "Bader_charges": {"M": 3.28, "X": -1.63, "Y": -1.38, "H": 0.69}, "Y's_neighbours_Å": "H 0.98, H 0.99, Si 1.87", "gap_at_Γ_eV": {"r²SCAN+rVV10": 5.88, "PBE0-D3(BJ)": 7.93}}, "top": {"distances_Å": {"M–X": 1.95, "M–Y": 1.75, "Y–H": 1.33, "X–H": 1.1}, "Bader_charges": {"M": 3.25, "X": -1.54, "Y": -1.41, "H": 0.67}, "gap_at_Γ_eV": {"r²SCAN+rVV10": 5.96, "PBE0-D3(BJ)": 8.03}}, "products": {"distances_Å": {"M–X": 4.16, "M–Y": 1.62, "Y–H": 2.23, "X–H": 0.97}, "Bader_charges": {"M": 3.26, "X": -1.48, "Y": -1.47, "H": 0.67}, "Y's_neighbours_Å": "H 0.97, Si 1.62", "gap_at_Γ_eV": {"r²SCAN+rVV10": 6.13, "PBE0-D3(BJ)": 8.22}}, "atoms_about_M_at_the_top_Å": "Si(M) 0.00 0.00 0.00; O 0.21 -1.59 0.31; O 0.57 0.92 1.24; O 1.33 0.18 -1.03; O(Y) -1.69 -0.07 0.44; O(X) -1.04 0.93 -1.37; H(H) -1.85 0.54 -0.73; H -2.06 -0.96 0.59; Si 2.88 0.15 -0.55; Si 0.39 2.48 1.55; O -0.92 2.94 0.73; Si -0.76 0.89 -2.99; O -0.94 -0.56 3.02; O -0.39 -0.66 -3.32; O 0.28 2.09 -3.18; O -3.17 -2.39 0.25; O -3.34 0.46 2.69; O -4.12 1.34 0.25; O -2.01 1.22 -3.96", "rates": {"25 °C": {"log10_prefactor_per_s": 15.0, "log10_rate_once_there_per_s": -0.7, "log10_rate_at_1_bar_per_s": -9.5, "its_range_over_the_methods": [-13.6, -9.5], "free_energy_of_reaction_eV": -0.35}, "400 °C": {"log10_prefactor_per_s": 14.0, "log10_rate_once_there_per_s": 7.1, "log10_rate_at_1_bar_per_s": -1.7, "its_range_over_the_methods": [-3.5, -1.7], "free_energy_of_reaction_eV": 0.25}, "900 °C": {"log10_prefactor_per_s": 13.7, "log10_rate_once_there_per_s": 9.7, "log10_rate_at_1_bar_per_s": 1.1, "its_range_over_the_methods": [0.1, 1.1], "free_energy_of_reaction_eV": 1.01}}}}, {"cell": 3, "atoms_M_and_X": [3, 86], "chosen_for": "being typical", "outcome": "The path has one saddle. The barrier counts from another minimum of the molecule's, which lies 0.84 eV under the path's start. The molecule rests on another atom than M, and the barrier includes its move from there, where it may split more easily. With the rest of the film held, the reacting atoms have no unstable vibration at the top, so their softest stands in for it, and any rate is rougher. The products' lowest form is 0.16 eV under the path's own end. M and X stay bonded in the products.", "over_the_free_gas_and_the_bare_film_eV": {"before the top": {"r²SCAN+rVV10": -0.46, "r²SCAN": -0.22, "rev-vdW-DF2": -0.31, "PBE0-D3(BJ)": -0.35}, "top": {"r²SCAN+rVV10": 1.54, "r²SCAN": 1.78, "rev-vdW-DF2": 1.64, "PBE0-D3(BJ)": 1.68}, "products": {"r²SCAN+rVV10": 0.89, "r²SCAN": 1.13, "rev-vdW-DF2": 0.89, "PBE0-D3(BJ)": 1.03}}, "barrier_eV": {"r²SCAN+rVV10": 1.99, "r²SCAN": 2.0, "rev-vdW-DF2": 1.94, "PBE0-D3(BJ)": 2.03}, "r²SCAN+rVV10": {"zero-point_energies_to_add_eV": {"before the top": 0.15, "top": 0.1, "products": 0.13}, "bare_film": {"M's_neighbours_Å": "O 1.60, O 1.62, O 1.62, O 1.63", "X's_neighbours_Å": "Si 1.62, Si 1.62", "angles_at_X_from_M_degrees": [137], "distances_Å": {"M–X": 1.62}, "Bader_charges": {"M": 3.27, "X": -1.63}, "gap_at_Γ_eV": {"r²SCAN+rVV10": 6.13, "PBE0-D3(BJ)": 8.19}}, "before the top": {"distances_Å": {"M–X": 1.62, "M–Y": 4.53, "Y–H": 0.98, "X–H": 4.65}, "Bader_charges": {"M": 3.27, "X": -1.63, "Y": -1.42, "H": 0.68}, "Y's_neighbours_Å": "H 0.98, H 1.00, Si 1.82", "other_bonds_changed": {"made": {"Si–O(Y)": 1}}, "gap_at_Γ_eV": {"r²SCAN+rVV10": 5.64, "PBE0-D3(BJ)": 7.69}}, "top": {"distances_Å": {"M–X": 1.96, "M–Y": 1.69, "Y–H": 1.72, "X–H": 0.99}, "Bader_charges": {"M": 3.26, "X": -1.51, "Y": -1.42, "H": 0.69}, "gap_at_Γ_eV": {"r²SCAN+rVV10": 5.41, "PBE0-D3(BJ)": 7.5}}, "products": {"distances_Å": {"M–X": 1.94, "M–Y": 1.72, "Y–H": 3.12, "X–H": 0.97}, "Bader_charges": {"M": 3.27, "X": -1.48, "Y": -1.48, "H": 0.66}, "Y's_neighbours_Å": "H 0.98, Si 1.72", "other_bonds_changed": {"made": {"Si–O(Y)": 1}}, "gap_at_Γ_eV": {"r²SCAN+rVV10": 5.99, "PBE0-D3(BJ)": 8.05}}, "atoms_about_M_at_the_top_Å": "Si(M) 0.00 0.00 0.00; O -1.12 -0.03 1.19; O -0.62 0.58 -1.44; O 0.82 1.39 0.49; O(Y) -0.03 -1.59 -0.58; O(X) 1.53 -0.90 0.82; H(H) 1.20 -1.80 0.60; H -0.76 -1.82 -1.17; Si -2.68 -0.34 1.29; Si 3.17 -0.73 0.55; O 3.50 0.59 -0.30; O -0.68 -3.17 1.74; O 3.62 -2.06 -0.24; O 0.45 -3.14 -2.72; O 3.77 -0.68 2.04; O -0.56 -4.40 -0.46", "rates": {"25 °C": {"log10_prefactor_per_s": 13.7, "log10_rate_once_there_per_s": -20.0, "log10_rate_at_1_bar_per_s": -22.7, "its_range_over_the_methods": [-26.9, -22.7], "free_energy_of_reaction_eV": 1.47}, "400 °C": {"log10_prefactor_per_s": 13.5, "log10_rate_once_there_per_s": -1.4, "log10_rate_at_1_bar_per_s": -7.6, "its_range_over_the_methods": [-9.5, -7.6], "free_energy_of_reaction_eV": 2.11}, "900 °C": {"log10_prefactor_per_s": 13.6, "log10_rate_once_there_per_s": 5.0, "log10_rate_at_1_bar_per_s": -2.3, "its_range_over_the_methods": [-3.4, -2.3], "free_energy_of_reaction_eV": 2.91}}}}, {"cell": 3, "atoms_M_and_X": [27, 103], "chosen_for": "being typical", "outcome": "The path has one saddle. The barrier counts from another minimum of the molecule's, which lies 0.74 eV under the path's start. That minimum was found close by in another search, which may not be among these runs. The molecule rests on another atom than M, and the barrier includes its move from there, where it may split more easily. M and X stay bonded in the products.", "over_the_free_gas_and_the_bare_film_eV": {"before the top": {"r²SCAN+rVV10": -0.46, "r²SCAN": -0.22, "rev-vdW-DF2": -0.31, "PBE0-D3(BJ)": -0.35}, "top": {"r²SCAN+rVV10": 1.59, "r²SCAN": 1.83, "rev-vdW-DF2": 1.65, "PBE0-D3(BJ)": 1.73}, "products": {"r²SCAN+rVV10": 0.69, "r²SCAN": 0.93, "rev-vdW-DF2": 0.8, "PBE0-D3(BJ)": 0.8}}, "barrier_eV": {"r²SCAN+rVV10": 2.04, "r²SCAN": 2.05, "rev-vdW-DF2": 1.96, "PBE0-D3(BJ)": 2.08}, "r²SCAN+rVV10": {"zero-point_energies_to_add_eV": {"before the top": 0.15, "top": 0.01, "products": 0.13}, "top's_imaginary_wavenumber_with_the_rest_of_the_film_held_per_cm": 956, "bare_film": {"M's_neighbours_Å": "O 1.62, O 1.62, O 1.63, O 1.63", "X's_neighbours_Å": "Si 1.63, Si 1.63", "angles_at_X_from_M_degrees": [131], "distances_Å": {"M–X": 1.63}, "Bader_charges": {"M": 3.26, "X": -1.63}, "gap_at_Γ_eV": {"r²SCAN+rVV10": 6.13, "PBE0-D3(BJ)": 8.19}}, "before the top": {"distances_Å": {"M–X": 1.62, "M–Y": 3.2, "Y–H": 0.98, "X–H": 3.72}, "Bader_charges": {"M": 3.26, "X": -1.62, "Y": -1.42, "H": 0.68}, "Y's_neighbours_Å": "H 0.98, H 1.00, Si 1.82", "other_bonds_changed": {"made": {"Si–O(Y)": 1}}, "gap_at_Γ_eV": {"r²SCAN+rVV10": 5.64, "PBE0-D3(BJ)": 7.69}}, "top": {"distances_Å": {"M–X": 1.89, "M–Y": 1.81, "Y–H": 1.26, "X–H": 1.18}, "Bader_charges": {"M": 3.26, "X": -1.53, "Y": -1.38, "H": 0.65}, "gap_at_Γ_eV": {"r²SCAN+rVV10": 5.99, "PBE0-D3(BJ)": 8.05}}, "products": {"distances_Å": {"M–X": 1.89, "M–Y": 1.69, "Y–H": 3.22, "X–H": 1.0}, "Bader_charges": {"M": 3.26, "X": -1.54, "Y": -1.43, "H": 0.69}, "Y's_neighbours_Å": "H 0.97, Si 1.69", "gap_at_Γ_eV": {"r²SCAN+rVV10": 5.68, "PBE0-D3(BJ)": 7.75}}, "atoms_about_M_at_the_top_Å": "Si(M) 0.00 0.00 0.00; O -1.56 0.51 0.07; O 0.95 0.72 1.13; O 0.67 0.76 -1.35; O(Y) -0.10 -1.36 1.19; O(X) -0.11 -1.63 -0.95; H(H) 0.17 -1.99 0.13; H 0.25 -1.21 2.08; Si 1.60 2.17 1.30; Si -1.51 -2.50 -1.11; O -2.72 -1.79 -0.33; O -0.02 -1.39 -3.74; O 1.81 -3.50 1.01; O -1.18 -3.92 -0.45; O -1.92 -2.81 -2.62; O -0.69 -2.17 3.76", "rates": {"25 °C": {"log10_prefactor_per_s": 15.4, "log10_rate_once_there_per_s": -19.1, "log10_rate_at_1_bar_per_s": -21.9, "its_range_over_the_methods": [-26.0, -21.9], "free_energy_of_reaction_eV": 1.28}, "400 °C": {"log10_prefactor_per_s": 14.4, "log10_rate_once_there_per_s": -0.9, "log10_rate_at_1_bar_per_s": -7.2, "its_range_over_the_methods": [-9.0, -7.2], "free_energy_of_reaction_eV": 1.93}, "900 °C": {"log10_prefactor_per_s": 14.1, "log10_rate_once_there_per_s": 5.4, "log10_rate_at_1_bar_per_s": -2.0, "its_range_over_the_methods": [-3.0, -2.0], "free_energy_of_reaction_eV": 2.76}}}}, {"cell": 3, "atoms_M_and_X": [37, 101], "chosen_for": "being typical", "outcome": "The path has one saddle. The molecule rests on another atom than M, and the barrier includes its move from there, where it may split more easily. The products' lowest form is 0.09 eV under the path's own end.", "over_the_free_gas_and_the_bare_film_eV": {"before the top": {"r²SCAN+rVV10": 0.34, "r²SCAN": 0.58, "rev-vdW-DF2": 0.48, "PBE0-D3(BJ)": 0.47}, "top": {"r²SCAN+rVV10": 1.59, "r²SCAN": 1.82, "rev-vdW-DF2": 1.6, "PBE0-D3(BJ)": 1.73}, "products": {"r²SCAN+rVV10": 0.9, "r²SCAN": 1.13, "rev-vdW-DF2": 1.01, "PBE0-D3(BJ)": 1.0}}, "barrier_eV": {"r²SCAN+rVV10": 1.24, "r²SCAN": 1.24, "rev-vdW-DF2": 1.12, "PBE0-D3(BJ)": 1.26}, "r²SCAN+rVV10": {"zero-point_energies_to_add_eV": {"before the top": 0.15, "top": 0.04, "products": 0.11}, "top's_imaginary_wavenumber_with_the_rest_of_the_film_held_per_cm": 315, "bare_film": {"M's_neighbours_Å": "O 1.61, O 1.61, O 1.61, O 1.62", "X's_neighbours_Å": "Si 1.61, Si 1.62", "angles_at_X_from_M_degrees": [143], "distances_Å": {"M–X": 1.61}, "Bader_charges": {"M": 3.28, "X": -1.63}, "gap_at_Γ_eV": {"r²SCAN+rVV10": 6.13, "PBE0-D3(BJ)": 8.19}}, "before the top": {"distances_Å": {"M–X": 1.62, "M–Y": 2.9, "Y–H": 0.98, "X–H": 2.46}, "Bader_charges": {"M": 3.28, "X": -1.63, "Y": -1.33, "H": 0.66}, "Y's_neighbours_Å": "H 0.97, H 0.98, Si 2.00", "other_bonds_changed": {"made": {"Si–O(Y)": 1}}, "gap_at_Γ_eV": {"r²SCAN+rVV10": 5.8, "PBE0-D3(BJ)": 7.86}}, "top": {"distances_Å": {"M–X": 1.87, "M–Y": 1.79, "Y–H": 1.39, "X–H": 1.08}, "Bader_charges": {"M": 3.27, "X": -1.52, "Y": -1.39, "H": 0.65}, "gap_at_Γ_eV": {"r²SCAN+rVV10": 5.85, "PBE0-D3(BJ)": 7.92}}, "products": {"distances_Å": {"M–X": 2.97, "M–Y": 1.64, "Y–H": 3.36, "X–H": 0.97}, "Bader_charges": {"M": 3.26, "X": -1.44, "Y": -1.44, "H": 0.64}, "Y's_neighbours_Å": "H 0.97, Si 1.64", "gap_at_Γ_eV": {"r²SCAN+rVV10": 6.07, "PBE0-D3(BJ)": 8.13}}, "atoms_about_M_at_the_top_Å": "Si(M) 0.00 0.00 0.00; O 0.16 -1.63 0.04; O 1.08 0.35 1.20; O 0.73 0.92 -1.17; O(Y) -1.49 -0.07 -1.00; O(X) -1.39 0.59 1.10; H(H) -1.97 0.31 0.24; H -1.51 0.66 -1.65; Si -1.96 2.04 1.66; O -1.34 3.26 0.80; O -2.42 -1.59 -2.91; O -1.54 2.13 3.20; O -3.55 1.92 1.39; O -2.85 1.20 -3.11; Si -3.46 -0.32 -2.99", "rates": {"25 °C": {"log10_prefactor_per_s": 14.5, "log10_rate_once_there_per_s": -6.5, "log10_rate_at_1_bar_per_s": -22.5, "its_range_over_the_methods": [-26.5, -22.5], "free_energy_of_reaction_eV": 1.46}, "400 °C": {"log10_prefactor_per_s": 13.6, "log10_rate_once_there_per_s": 4.3, "log10_rate_at_1_bar_per_s": -7.5, "its_range_over_the_methods": [-9.3, -7.5], "free_energy_of_reaction_eV": 2.06}, "900 °C": {"log10_prefactor_per_s": 13.3, "log10_rate_once_there_per_s": 8.0, "log10_rate_at_1_bar_per_s": -2.2, "its_range_over_the_methods": [-3.3, -2.2], "free_energy_of_reaction_eV": 2.81}}}}], "run_times": ["r²SCAN+rVV10 relaxation of the film alone, in VASP, 3 runs (120 atoms): 220 to 468 s each on 16 vCPUs (AMD EPYC).", "a search for the reaction's paths with the learned potential PET-MAD and D3(BJ), 3 runs (123 atoms): 5,579 to 6,712 s each on 8 vCPUs (AMD EPYC).", "r²SCAN+rVV10 search for the saddle and its two sides, in VASP, with the learned potential PET-MAD choosing the steps, 6 runs (123 atoms): 1,453 to 6,905 s each on 16 vCPUs (AMD EPYC, Intel Xeon).", "r²SCAN+rVV10 relaxation of the products, in VASP, with the learned potential PET-MAD choosing the steps, 6 runs (123 atoms): 233 to 422 s each on 16 vCPUs (AMD EPYC, Intel Xeon).", "single points in r²SCAN+rVV10, then rev-vdW-DF2, then r²SCAN, then PBE0-D3(BJ), in VASP, 20 runs (3 to 123 atoms): 158 to 2,049 s each on 16 vCPUs (AMD EPYC, Intel Xeon).", "r²SCAN+rVV10 vibrations of the reacting atoms, by finite differences, in VASP, 24 runs (120 to 123 atoms): 681 to 2,533 s each on 16 vCPUs (AMD EPYC, Intel Xeon).", "r²SCAN+rVV10 single points with no spin, opposed spins and as a triplet, in VASP, 12 runs (123 atoms): 568 to 929 s each on 16 vCPUs (AMD EPYC, Intel Xeon).", "r²SCAN+rVV10 relaxation of the film once the gas is taken out, in VASP, with the learned potential PET-MAD choosing the steps, 6 runs (120 atoms): 320 to 527 s each on 16 vCPUs (AMD EPYC, Intel Xeon).", "r²SCAN+rVV10 relaxation and vibrations of the free gas, in VASP (3 atoms): 507 s on 16 vCPUs (Intel Xeon)."]}